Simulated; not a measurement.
{"formula": "KIO4", "space_group": "I4_1/a", "property": "Seebeck coefficient against doping and temperature", "of": {"carriers": "electrons"}, "method": {"name": "Boltzmann equation at a constant relaxation time, on HSE06's bands with spin–orbit coupling, as our own script fitted them to its levels and r²SCAN's", "program": "The DFT code and BoltzTraP2 26.3.1", "known_error": "In our only tests with gaps over 1 eV in r²SCAN, on three oxides and TiCoSb, whose gaps reach 2.2 eV, it fell short of all 14 measured coefficients, typically by a third."}, "notes": ["BoltzTraP2 interpolated the bands from 61 k-points that symmetry leaves distinct, and misses further points near the edges by about 3 meV.", "Each mass is that of one parabolic band with as many electrons and the same conductivity or Seebeck coefficient.", "The values without an axis are for grains of all orientations side by side.", "While one sign of carrier conducts, the coefficient depends on how the relaxation time changes with energy, and not on its length. The second set of values has scattering in proportion to the density of states, which in doped crystals missed measurements by more, nearly always falling short, and sometimes had the wrong sign.", "The highest power factor is sought among the dopings of 10¹⁷ to 10²¹ per cm³ that give the coefficient the carriers' own sign, and leave the Fermi level within 0.5 eV of the gap.", "Doping only moves the Fermi level in the static crystal's bands, which is crude at 10²¹ per cm³. Phonon drag and polarons are left out, and whether the crystal can be so doped or so heated isn't calculated.", "The remaining notes are on the crystal's structure and ground state.", "The gap in r²SCAN is typically 20 to 30% too narrow, by our tests."], "values": {"net_doping_per_cm3": [1e+18, 1e+19, 1e+20, 1e+21], "seebeck_coefficient_microvolt_per_K": {"300 K": [-447, -253, -93, -23], "600 K": [-539, -342, -160, -47], "900 K": [-594, -396, -207, -67]}, "seebeck_coefficient_with_scattering_by_density_of_states_microvolt_per_K": {"300 K": [-395, -205, -60, -3], "600 K": [-485, -289, -112, -8], "900 K": [-536, -339, -152, -16]}, "seebeck_coefficient_by_axis_microvolt_per_K": {"a": {"300 K": [-447, -253, -93, -23], "600 K": [-538, -342, -160, -45], "900 K": [-593, -396, -206, -64]}, "c": {"300 K": [-447, -254, -94, -25], "600 K": [-540, -343, -161, -50], "900 K": [-595, -398, -209, -73]}}, "conductivity_over_relaxation_time_1e18_per_ohm_m_s": {"300 K": [0.039, 0.39, 3.6, 26], "600 K": [0.036, 0.36, 3.5, 25], "900 K": [0.034, 0.34, 3.2, 24]}, "conductivity_over_relaxation_time_by_axis_1e18_per_ohm_m_s": {"a": {"300 K": [0.038, 0.38, 3.6, 25], "600 K": [0.036, 0.35, 3.4, 24], "900 K": [0.033, 0.33, 3.2, 23]}, "c": {"300 K": [0.04, 0.4, 3.8, 27], "600 K": [0.038, 0.38, 3.6, 27], "900 K": [0.035, 0.35, 3.4, 26]}}, "fermi_level_above_the_conduction_band_bottom_eV": {"300 K": [-0.07, 0.0, 0.1, 0.42], "600 K": [-0.2, -0.07, 0.08, 0.41], "900 K": [-0.35, -0.16, 0.04, 0.4]}, "conductivity_mass_in_electron_masses": {"300 K": [0.73, 0.73, 0.78, 1.1], "600 K": [0.78, 0.78, 0.82, 1.1], "900 K": [0.84, 0.84, 0.87, 1.2]}, "seebeck_mass_in_electron_masses": {"300 K": [0.7, 0.7, 0.72, 0.78], "600 K": [0.71, 0.71, 0.72, 0.78], "900 K": [0.73, 0.73, 0.73, 0.77]}, "highest_power_factor_over_relaxation_time_1e10_W_per_m_K2_s": {"300 K": 3.4, "600 K": 9.0, "900 K": 15}, "doping_at_that_power_factor_per_cm3": {"300 K": 5e+19, "600 K": 1e+20, "900 K": 2e+20}, "seebeck_coefficient_at_that_power_factor_microvolt_per_K": {"300 K": -129, "600 K": -139, "900 K": -147}, "gap_of_these_bands_eV": 4.45}, "structure": {"origin_choice": 2, "cell": {"a": 5.746, "c": 12.481}, "sites": [["K", "4a", 0, 0.25, 0.125], ["I", "4b", 0, 0.25, 0.625], ["O", "16f", 0.1334, 0.0314, 0.7046]], "relaxed_in": "r²SCAN", "starting_structure": "a calculated one from the Materials Project"}, "ground_state": {"method": "r²SCAN", "program": "dft", "energy_above_hull_meV_per_atom": 78, "magnetic_order": "none"}, "notes_on_the_results": {"notes": ["The bands are r²SCAN's, corrected by a fit to HSE06's own levels at 48 k-points. Near the edges the fit misses a point that is left out of it by about 5 meV, on average.", "The bands have a gap of 4.45 eV, against a gap of 3.15 eV in r²SCAN with spin–orbit coupling.", "Within 0.3 eV of their bottom, the conduction bands have minima at Γ (one valley)."]}, "run_times": {"this_property": ["r²SCAN+SOC single point with band energies, 4 runs (12 atoms, 4×4×4 k-mesh): from 8 s (bands at 3 k-points) to 14 s (bands at 5 k-points) on 16 vCPUs, summing to 46 s.", "Gaussian-process model of a hybrid's correction to the bands, 3 runs: 1 to 2 s each on 4 vCPUs (AMD EPYC), summing to 4 s.", "HSE06+SOC single point with band energies, 2 runs (12 atoms, 16 k-points, light settings): 49 s (bands at 19 k-points) and 76 s (bands at 24 k-points) on 16 vCPUs.", "BoltzTraP2, band interpolation and Boltzmann transport (12 atoms, 14 bands, 61 irreducible k-points): 6 s on 4 vCPUs (AMD EPYC).", "BoltzTraP2, band interpolation and search for valleys (12 atoms, 14 bands, 61 irreducible k-points): 2 s on 4 vCPUs (AMD EPYC).", "Together these used 46 vCPU-minutes."]}}